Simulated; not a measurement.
{"formula": "Ag5AuZn6", "space_group": "Cmmm", "property": "plasma frequency and Fermi velocity", "method": {"name": "r²SCAN", "program": "The DFT code and BoltzTraP2 26.3.1", "known_error": "In our tests on 28 metals, its plasma frequencies missed the measured ones by 13% in the median and were mostly too high, most of all in the magnets Fe and FeSn, at 1.7 and 2.6 times the measured."}, "notes": ["BoltzTraP2 interpolated the bands from 9615 irreducible k-points. The sums over the Fermi surface are at 300 K, without spin–orbit coupling. The plasma frequency is Drude's, unscreened. All electrons are taken to have one mean free path λ, which isn't calculated. Correlations that make electrons heavier are left out."], "structure": {"cell": {"a": 4.368, "b": 13.113, "c": 6.499}, "sites": [["Ag", "2a", 0, 0, 0], ["Ag", "4i", 0, 0.3334, 0], ["Ag", "4j", 0, 0.3296, 0.5], ["Au", "2d", 0, 0, 0.5], ["Zn", "4l", 0, 0.5, 0.2545], ["Zn", "8n", 0, 0.1651, 0.2494]], "relaxed_in": "r²SCAN", "starting_structure": "a calculated one from the Alexandria database"}, "values": {"plasma_frequency_eV": 8.55, "rms_fermi_velocity_1e5_m_per_s": 13.6, "resistivity_times_mean_free_path_1e-16_ohm_m2": 9.44, "lowest_plasma_frequency_eV": 8.3, "highest_plasma_frequency_eV": 8.76, "resistivity_times_mean_free_path_along_best_axis_1e-16_ohm_m2": 9.07, "resistivity_times_mean_free_path_along_worst_axis_1e-16_ohm_m2": 9.83}, "ground_state": {"method": "r²SCAN", "program": "dft", "energy_above_hull_meV_per_atom": 15, "magnetic_order": "none"}, "notes_on_the_results": {"notes": ["The plasma frequency is 8.76 eV along a, 8.57 along c and 8.30 along b, with a root mean square of 8.55. On their own k-mesh, these sums have 0.23 states per eV and atom at the Fermi level.", "The resistivity times λ is 9.07 × 10⁻¹⁶ Ω m² along a, 9.44 along c and 9.83 along b, with a harmonic mean of 9.44."]}, "run_times": {"this_property": ["r²SCAN single point with band energies, 31 runs (12 atoms, 216 k-points): from 11 s (bands at 611 k-points) to 44 s (bands at 641 k-points) on 16 vCPUs, summing to 13 min.", "BoltzTraP2, band interpolation and Boltzmann transport, 4 runs (12 atoms, 8 bands): from 13 s (83 irreducible k-points) to 21 s (1,222 irreducible k-points) on 4 vCPUs (AMD EPYC), summing to 62 s.", "BoltzTraP2, band interpolation and Boltzmann transport, 2 runs (12 atoms, 8 bands): 45 s (3,381 irreducible k-points) and 5.4 min (9,615 irreducible k-points) on 32 vCPUs.", "Together these used 6.8 vCPU-hours."]}}